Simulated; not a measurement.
{"formula": "KIO3", "space_group": "R3m", "property": "electronic permittivity and Born charges", "method": {"name": "HSE06 perturbation theory, with the ions held, on the structure from r²SCAN", "program": "dft", "known_error": "In our tests of HSE06 on 19 crystals without moments, the electronic permittivity was typically 2% from the measured one, and at worst 35% too low."}, "notes": ["The indices and the reflectance, at normal incidence, hold well below the gap and above the vibrations, and the polarisability is by Clausius and Mossotti's relation. A single permittivity is a mean over directions, and the single index and the reflectance follow from the mean electronic permittivity. The principal indices are listed lowest first, and the birefringence is their spread.", "Tensors have x along a and y in the plane of a and b, and a Born tensor is that of the atom at its site's listed position, with a row for each direction of the field.", "The structure's stability wasn't tested in HSE06.", "The values leave out spin–orbit coupling.", "The remaining notes are on the crystal's structure and ground state.", "The gap in r²SCAN is typically 20 to 30% too narrow, by our tests.", "With spin–orbit coupling a gap in r²SCAN is usually too narrow, so it needn't be nearer the real one than the gap without."], "values": {"electronic_permittivity": 3.24, "refractive_index": 1.8, "principal_refractive_indices": [1.71, 1.844, 1.844], "birefringence": 0.134, "reflectance_below_the_gap": 0.082, "electronic_polarisability_Å3_per_formula_unit": 9.12, "electronic_permittivity_tensor": [[3.4, 0, 0], [0, 3.4, 0], [0, 0, 2.92]], "born_charges_e": [{"site": "K", "mean": 1.24, "tensor": [[1.26, 0, 0], [0, 1.26, 0], [0, 0, 1.2]]}, {"site": "I", "mean": 3.72, "tensor": [[4.09, 0, 0], [0, 4.09, 0], [0, 0, 2.99]]}, {"site": "O", "mean": -1.65, "tensor": [[-2.2, 0.72, 1.04], [0.72, -1.36, -0.6], [0.41, -0.24, -1.4]]}]}, "measured": ["Measured on KIO3 (triclinic, P1): refractive index 1.6959 (single crystal, at 589 nm, least principal value, 298 K).", "Measured on KIO3 (monoclinic): refractive index 1.832 (single crystal, at 589 nm, greatest principal value).", "Measured on KIO3 (P1): refractive index 1.6959 (at 589 nm, least principal value)."], "structure": {"cell": {"a": 6.24, "c": 7.95}, "sites": [["K", "3a", 0, 0, 0], ["I", "3a", 0, 0, 0.5043], ["O", "9b", 0.1484, 0.8516, 0.3963]], "relaxed_in": "r²SCAN", "starting_structure": "a calculated one from the Materials Project"}, "ground_state": {"method": "r²SCAN", "program": "dft", "energy_above_hull_meV_per_atom": 8, "magnetic_order": "none"}, "notes_on_the_results": {"notes": ["The remaining notes are on the crystal's structure and ground state.", "The crystal lies 8 meV per atom above another structure of this formula, one from the Materials Project in space group P1."]}, "run_times": {"this_property": ["HSE06 single point (5 atoms, 54 k-points): 5 s on 16 vCPUs (AMD EPYC).", "HSE06 DFPT permittivity and Born charges with their ground state (5 atoms, 54 k-points, further k-points of its own for the field's response): 31 s on 16 vCPUs (Intel Xeon).", "Together these used 9.6 vCPU-minutes."]}}